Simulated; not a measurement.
{"material": "amorphous Si₇₂Ca₁₇Al₁₁ oxynitride with 59% N", "nominal_atomic_percent": {"Al": 4.64, "Ca": 7.17, "N": 34.11, "O": 23.71, "Si": 30.37}, "how_its_cells_were_made": "The learned potential PET-MAD-S 1.6 cooled 6 melts of about 100 atoms (starting temperature 3700 to 4200 K) at 82 to 92 K/ps, with its pressure corrected to DFT's, to 45% of their starting temperature, and then to 300 K in a few ps. VASP, in r²SCAN+rVV10 without spin, then relaxed each glass's atoms and volume at 0 K. Springs kept the hot anions from pairing. So fast a quench leaves more disorder than a real glass has, and the composition may really crystallise or unmix.", "cell": "Number 1 of 6. One cell's values scatter about the glass's.", "atoms_in_the_cell": {"Al": 5, "Ca": 7, "N": 35, "O": 24, "Si": 31}, "structure": {"method": "A learned potential's quench, last relaxed in r²SCAN+rVV10 by our DFT code.", "cubic_cell_side_angstrom": 10.697, "positions_angstrom": {"Al": [[9.05, 4.46, 4.01], [0.64, 8.52, 1.51], [0.88, 3.57, 3.85], [9.64, 2.14, 5.75], [1.18, 0.88, 9.88]], "Ca": [[2.3, 0.6, 5.19], [4.72, 0.39, 2.91], [1.03, 3.44, 7.29], [5.3, 5.32, 9.69], [3.32, 5.01, 1.86], [6.94, 6.92, 2.26], [3.16, 8.45, 7.52]], "N": [[2.45, 4.63, 4.25], [9.1, 0.81, 4.48], [10.41, 7.06, 2.13], [4.22, 1.46, 10.5], [6.95, 1.82, 9.4], [0.39, 10.22, 2.46], [4.56, 3.28, 3.15], [10.03, 7.26, 6.73], [10.32, 3.68, 5.15], [2.38, 10.05, 9.84], [2.23, 7.78, 0.73], [8.83, 6.34, 4.31], [0.79, 1.88, 0.77], [7.76, 5.26, 6.56], [8.94, 2.82, 0.36], [10.68, 8.65, 10.51], [7.61, 8.28, 6.15], [7.58, 4.6, 9.3], [3.46, 2.57, 5.81], [6.72, 0.76, 0.95], [6.25, 2.82, 6.68], [10.11, 8.78, 4.41], [4.52, 9.42, 1.15], [7.22, 0.24, 7.22], [6.33, 3.42, 1.0], [10.35, 4.13, 2.51], [8.13, 9.9, 2.78], [8.84, 2.75, 7.4], [8.31, 5.46, 1.21], [7.22, 4.05, 4.02], [8.32, 8.92, 8.86], [8.92, 10.65, 0.21], [10.52, 0.2, 8.87], [1.53, 7.32, 8.63], [1.31, 9.54, 6.56]], "O": [[4.84, 6.6, 1.0], [0.89, 6.75, 4.5], [3.57, 9.64, 4.37], [6.65, 1.66, 3.32], [4.26, 3.31, 8.4], [5.98, 7.26, 9.05], [5.03, 4.77, 5.43], [9.61, 9.93, 6.67], [3.35, 4.1, 10.58], [5.72, 9.78, 9.2], [4.52, 0.88, 7.56], [7.15, 8.61, 0.53], [1.56, 5.58, 6.73], [3.2, 7.16, 5.47], [1.41, 1.9, 3.45], [10.16, 5.08, 8.13], [0.16, 4.75, 0.24], [3.47, 7.37, 2.89], [1.99, 2.22, 9.02], [0.47, 1.37, 6.46], [6.35, 10.33, 4.65], [2.76, 0.45, 1.72], [5.19, 9.25, 6.69], [5.52, 7.85, 4.41]], "Si": [[9.64, 9.68, 9.75], [7.37, 1.97, 7.73], [3.92, 3.75, 4.65], [5.66, 10.47, 7.75], [10.18, 7.19, 3.77], [1.56, 8.37, 9.97], [6.22, 8.9, 5.44], [0.29, 10.69, 7.31], [7.56, 0.46, 3.87], [3.37, 2.78, 9.72], [8.56, 4.45, 7.96], [3.56, 10.53, 0.31], [7.81, 4.18, 0.22], [1.26, 0.96, 2.1], [10.65, 8.68, 5.99], [4.6, 2.46, 7.02], [2.06, 5.96, 5.22], [9.74, 10.17, 3.49], [6.6, 4.25, 5.66], [6.76, 8.51, 9.59], [6.22, 3.22, 2.84], [3.83, 7.89, 1.29], [7.63, 10.06, 1.16], [5.84, 1.91, 0.09], [3.86, 8.08, 4.26], [8.5, 6.72, 5.96], [9.97, 5.57, 1.43], [8.15, 9.49, 7.28], [10.49, 3.25, 0.93], [8.14, 1.41, 10.63], [0.44, 6.4, 7.75]]}}, "density": {"method": "The volume that VASP's r²SCAN+rVV10 gave after the learned potential's quench.", "known_error": "It was 4% from the measured density (root mean square) in 45 oxide glasses and dense films.", "g_per_cm3": 2.93}, "thermal_conductivity": {"method": "Calculated by the harmonic theory of Allen and Feldman, in r²SCAN+rVV10 without spin, by our plane-wave PAW DFT code. That relaxed the cell's atoms again at its volume, to 0.003 eV/Å, and found its force constants by perturbation theory, at 500 eV and Γ. They were interpolated to 4×4×4 wavevectors, with the long-ranged forces of the Born charges. A mode's diffusivity sums its couplings to the others by the heat flux, and we gave that sum's delta function a Gaussian's standard deviation of 1.6 meV, which is four spacings of the lower half of the modes. The modes have Bose–Einstein statistics, and the structure is frozen at every temperature. Anharmonicity, the long free paths of sound waves, any electrons' heat and a film's interfaces are left out.", "known_error": "It usually reads low, and it failed its check on films. For about 55 bulk oxide glasses at room temperature, it gave a median 0.8 of the measured value, and 0.65 to 1.1 for eight in ten. About a quarter of those were measured as diffusivities, which we multiplied by our own heat capacities. For 19 oxide and nitride films the median was 0.8 too, but that range was 0.5 to 1.6, and it predicted the changes between one laboratory's films no better than assuming none. In–Zn and In–Ga–Zn oxides read 0.45 to 0.75, and no oxide of Hf or Zr could be checked. Other temperatures are nearly unchecked, and the cold values can be much lower still, as Si₃N₄'s was at 100 K.", "at_300_k_w_per_m_k": 1.08, "along_x_y_and_z_at_300_k_w_per_m_k": [1.03, 1.08, 1.14], "by_temperature_w_per_m_k": {"100 K": 0.444, "150 K": 0.683, "200 K": 0.859, "250 K": 0.987, "300 K": 1.08, "400 K": 1.21, "500 K": 1.29, "600 K": 1.34}}, "dielectric_response": {"method": "Perturbation theory in r²SCAN+rVV10 by our DFT code, on a shifted 2×2×2 mesh, with the ions' part from the harmonic modes at Γ. One soft mode can dominate that part in a cell.", "known_error": "These weren't themselves checked against measurements. In 356 oxide cells both constants were a median 2% above those of a method in VASP, whose static constant erred by about 25% against measured oxides. That one was 1.6 to 1.8 times too high for five of nine films with much La or Zr, and only 0.4 to 0.6 of the four highest measured constants, those of Nb₂O₅, SrTa₂O₆, LaLuO₃ and a bismuth borate.", "electronic_dielectric_constant": 3.46, "static_dielectric_constant": 8.84, "mean_born_charges_e": {"Al": 2.63, "Ca": 2.5, "N": -2.31, "O": -1.96, "Si": 3.13}}, "run_times": ["r²SCAN+rVV10 relaxation, perturbation theory with a field and Allen–Feldman sums in our DFT code (102 atoms): 385 s on 16 vCPUs (AMD EPYC)."]}